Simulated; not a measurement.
{"formula": "C14H12CaN2O10", "space_group": "P-1", "property": "band gap", "method": {"name": "HSE06, without phonons or spin–orbit coupling, but for the values that name the coupling", "program": "dft", "known_error": "In our tests on 150 semiconductors to which it gave 1 to 4 eV, HSE06 missed the measured gap by 0.3 eV on average, and was up to about 1 eV too narrow in ionic ones."}, "notes": ["HSE06's band edges were sought on its k-mesh, at points where the ground state's bands lie at or near their edges, and where its own levels pointed to a narrower gap. So a place that symmetry doesn't fix is usually taken from those bands, and is only rough.", "Coordinates of k are in the reciprocal axes of the conventional cell."], "structure": {"cell": {"a": 7.627, "b": 10.001, "c": 10.998, "alpha": 82.48, "beta": 83.14, "gamma": 90.43}, "sites": [["Ca", "2i", 0.2419, 0.4767, 0.041], ["C", "2i", -0.0019, 0.198, 0.5816], ["C", "2i", 0.0255, 0.2455, 0.6913], ["C", "2i", 0.0691, 0.2671, 0.4678], ["C", "2i", 0.125, 0.3635, 0.6894], ["C", "2i", 0.1588, 0.406, 0.8109], ["C", "2i", 0.1688, 0.3845, 0.464], ["C", "2i", 0.1948, 0.4307, 0.5745], ["C", "2i", 0.384, 0.7201, 0.8977], ["C", "2i", 0.3824, 0.9763, 0.8407], ["C", "2i", 0.3982, 0.0428, 0.373], ["C", "2i", 0.4259, 0.0922, 0.7581], ["C", "2i", 0.4445, 0.8497, 0.819], ["C", "2i", 0.4434, 0.1575, 0.2893], ["C", "2i", 0.4641, 0.9179, 0.3501], ["O", "2i", 0.0321, 0.4485, 0.8775], ["O", "2i", 0.1017, 0.2681, 0.1413], ["O", "2i", 0.1776, 0.0874, 0.96], ["O", "2i", 0.2215, 0.6993, 0.9293], ["O", "2i", 0.2792, 0.6154, 0.6605], ["O", "2i", 0.3095, 0.3876, 0.8448], ["O", "2i", 0.3091, 0.9177, 0.0506], ["O", "2i", 0.3372, 0.5812, 0.2037], ["O", "2i", 0.3758, 0.6044, 0.4689], ["O", "2i", 0.4979, 0.6343, 0.9242], ["N", "2i", 0.2813, 0.9936, 0.9586], ["N", "2i", 0.2911, 0.5587, 0.5677], ["H", "2i", 0.0234, 0.7273, 0.8723], ["H", "2i", 0.0275, 0.8102, 0.2202], ["H", "2i", 0.0465, 0.2317, 0.3818], ["H", "2i", 0.0798, 0.8939, 0.4144], ["H", "2i", 0.1434, 0.1912, 0.1017], ["H", "2i", 0.2239, 0.4423, 0.3773], ["H", "2i", 0.2846, 0.6599, 0.2332], ["H", "2i", 0.313, 0.0515, 0.4577], ["H", "2i", 0.3793, 0.1886, 0.782], ["H", "2i", 0.3961, 0.2554, 0.3079], ["H", "2i", 0.4293, 0.8281, 0.4153], ["H", "2i", 0.4654, 0.5942, 0.1998]], "relaxed_in": "r²SCAN+rVV10", "starting_structure": "a measured one from the Crystallography Open Database"}, "values": {"band_gap_eV": 3.74, "gap_type": "direct", "valence_top_at": "near k = (0.01, 0.07, 0.31)", "conduction_bottom_at": "near k = (0.01, 0.07, 0.31)", "least_direct_gap_eV": 3.74, "band_gap_with_spin_orbit_eV": 3.74}, "ground_state": {"method": "r²SCAN+rVV10", "program": "dft", "energy_above_hull_meV_per_atom": 357, "band_gap_eV": 2.69, "magnetic_order": "none"}, "notes_on_the_results": {"notes": ["The valence bands are as high at the zone-boundary point k = (0, 0.5, 0.5), to within 0.01 eV.", "The conduction bands are as low at the zone-boundary point k = (0, 0, 0.5), to within 0.01 eV.", "Spin–orbit coupling doesn't change the gap in r²SCAN on this structure, and so is taken not to change HSE06's."]}, "run_times": {"this_property": ["HSE06 single point with band energies (78 atoms, 12 k-points, bands at 7 k-points): 48 s on 32 vCPUs (AMD EPYC).", "r²SCAN single point, 2 runs (78 atoms): 13 s (12 k-points) and 26 s (48 k-points) on 16 vCPUs (AMD EPYC).", "r²SCAN single point with band energies, 2 runs (78 atoms, 12 k-points): 21 s (bands at 30 k-points) and 58 s (bands at 83 k-points) on 16 vCPUs (AMD EPYC).", "r²SCAN+SOC single point with band energies (78 atoms, 12 k-points, with a search for the band edges over many further k-points): 39 s on 16 vCPUs (AMD EPYC).", "Together these used 67 vCPU-minutes.", "Of these, the runs added for a study of the band edges with spin–orbit coupling (methods run: r²SCAN, r²SCAN+SOC) used 42 vCPU-minutes.", "A calculation may also rest on runs that weren't added for it."]}}